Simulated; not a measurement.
{"formula": "HgCd2Se3", "space_group": "Cc", "property": "point defect", "of": {"defect": "N on Se's site", "site": ["Se", "4a", 0.3744, 0.2486, 0.627]}, "method": {"name": "HSE06 supercell at one k-point, with the atoms held where r²SCAN+rVV10 left them after a search in PBEsol, and corrected for its size", "program": "VASP 6.6.1, with our DFT code for the band gap and the permittivities, and pydefect 0.10.1 for the correction", "known_error": "Only two deep acceptors' levels were checked, which were 0.06 and 0.13 eV deeper than measured."}, "notes": ["Only the nearest neighbours are listed, so longer bonds may be left out.", "The remaining notes are on the crystal's structure and ground state.", "With spin–orbit coupling a gap in r²SCAN+rVV10 is usually too narrow, so it needn't be nearer the real one than the gap without."], "caution": "Some of these results are doubtful; see the notes after them.", "structure": {"cell": {"a": 7.488, "b": 12.97, "c": 7.495, "beta": 109.52}, "sites": [["Hg", "4a", 0, 0.0839, 0], ["Cd", "4a", 0.0005, 0.25, 0.5007], ["Cd", "4a", 0.4986, 0.083, 0.5007], ["Se", "4a", 0.3732, 0.4159, 0.1234], ["Se", "4a", 0.3744, 0.2486, 0.627], ["Se", "4a", 0.3773, 0.0836, 0.127]], "relaxed_in": "r²SCAN+rVV10", "starting_structure": "a calculated one from the Alexandria database"}, "values": {"host_band_gap_eV": 0.94, "stable_charges": [2, -1], "further_charges_may_be_stable": true, "transition_levels": [{"charges": "+2/-1", "above_valence_band_eV": 0.11, "below_conduction_band_eV": 0.82}]}, "ground_state": {"method": "r²SCAN+rVV10", "program": "our DFT code", "energy_above_hull_meV_per_atom": 12, "magnetic_order": "none"}, "notes_on_the_results": {"notes": ["Charges from +3 to −1 were calculated, in a supercell of 48 atoms whose images lie 11.4 Å apart. There, at one mean-value k-point, away from Γ, VASP relaxed 17 defect structures with PBEsol, and then, with r²SCAN+rVV10, the best at each charge that the defect held. A relaxation stops, often at its first step in the second functional, once it is predicted to gain under 4 meV more in the first or 8 meV in the second, and that gain is counted. One that runs out of steps may have up to 50 meV left. The size correction (after Kumagai and Oba) uses a static permittivity of 12.6 to 13.7 by axis, from our DFT code's perturbation theory with r²SCAN. That functional gives this crystal a direct gap of only 0.48 eV, so the permittivity is a rough one, from a coarse k-mesh that avoids the points of high symmetry. Of three sites it is on the one that is lowest at a charge of −1, by 0.01 and 0.05 eV in PBEsol. Its other charges were started only there, and on another site its levels may differ.", "VASP then ran HSE06 on five of the defect's structures and on the perfect cell, with the atoms held. Those are the states that were stable in r²SCAN or might become so, and the hybrid hasn't tested any other charge. The valence-band top is the perfect cell's highest level, moved by r²SCAN's step from its k-point to the true top, and the gap of 0.9 eV is HSE06's by our DFT code. These values leave out spin–orbit coupling, which narrows the ground state's gap by 0.10 eV.", "As the Fermi level rises through the gap, the defect's charge goes from +2 to −1. (+2/−1) lies 0.11 eV above the valence-band top and 0.82 eV below the conduction-band bottom. It takes more than one electron at once, but there the charge +1 lies 0.05 eV higher and 0 lies 0.08 eV higher by a hydrogen-like estimate, so near that a negative U isn't shown.", "Counting from the valence-band top, the study from r²SCAN+rVV10's energies, in the same gap, has (0/−1) shallow, about 0.037 eV from the valence-band top by a hydrogen-like model.", "At a charge of −1, it has 1 Hg at 2.18 Å and 3 Cd at 2.19 Å, where Se had 3 Cd at 2.64 Å and 1 Hg at 2.67 Å. At a charge of +2, with one unpaired electron and 85% of the atoms' spin on one N and one Se, it has 1 Se at 1.86 Å and 3 Cd at 2.29 to 2.37 Å, where Se had 3 Cd at 2.64 Å and 1 Hg at 2.67 Å (of which 1 Hg is now 4.51 Å away), and lies 1.3 Å off the site, and one Se atom has moved 1.4 Å towards the defect's site.", "In HSE06 some of the charge is in a band at a charge of 0, so that state is left out.", "That near the valence-band top, and at so high a charge, (+2/−1) may not lie in the gap at all, given the error of the correction for the cell's size.", "These further numbers aren't settled. A state at a charge of 0 isn't counted, since some of the charge is in a band. If it is counted, then by HSE06's own states, at +3, +2, +1, 0 and −1, (+2/0) lies 0.09 eV above the valence-band top, and (0/−1) lies 0.17 eV above the valence-band top. The energy of so spread a hole depends on the cell. At its one k-point, the perfect crystal's highest filled level lies 0.08 eV below the valence-band top, and the hole gains up to 0.10 eV by exchange with itself.", "A charge of 0 came out stable in r²SCAN, and here its energy is only an estimate, so the level that skips it may be false.", "The remaining notes are on the crystal's structure and ground state.", "In r²SCAN+rVV10, a gap as narrow as this crystal's is often half the real one, or less."]}, "run_times": {"this_property": ["Our DFT code, r²SCAN single point, 2 runs (12 atoms): 16 s (3×3×3 k-mesh) and 46 s (5×5×5 k-mesh) on 4 vCPUs (AMD EPYC).", "Our DFT code, r²SCAN single point with band energies (12 atoms, 84 k-points, bands at 136 k-points): 34 s on 16 vCPUs (AMD EPYC).", "Our DFT code, r²SCAN single point with band energies, 2 runs (12 atoms): 28 s (63 k-points, bands at 4 k-points) and 34 s (84 k-points, bands at 5 k-points) on 4 vCPUs (AMD EPYC).", "Our DFT code, HSE06 single point (12 atoms, 60 k-points): 2.1 min on 32 vCPUs (AMD EPYC).", "Our DFT code, r²SCAN DFPT permittivity and Born charges with their ground state (12 atoms, 3×3×3 k-mesh): 4.6 min on 16 vCPUs (AMD EPYC).", "Our DFT code, r²SCAN DFPT Γ-point phonons with their ground state (12 atoms, 3×3×3 k-mesh): 34 min on 16 vCPUs (AMD EPYC).", "pydefect, finite-size charge corrections, 22 runs: 2 to 3 s each on 4 vCPUs, summing to 47 s.", "Its runs, timed or not, include those on the perfect crystal, and the semilocal search for the defect's structures."]}}